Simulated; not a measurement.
{"formula": "PdTi3Te6", "space_group": "R-3", "property": "band gap", "method": {"name": "HSE06, without phonons or spin–orbit coupling, but for the values that name the coupling", "program": "dft", "known_error": "In our tests HSE06 closed several narrow gaps, of up to 0.3 eV, and an optical one of 0.75 eV. A zero can also be false where the real crystal has a lower symmetry."}, "notes": ["The calculation keeps the crystal's symmetry, so it could miss a gap that needs orbitals or charges to order, or atoms to pair."], "structure": {"cell": {"a": 6.681, "c": 19.739}, "sites": [["Pd", "3a", 0, 0, 0], ["Ti", "3b", 0, 0, 0.5], ["Ti", "6c", 0, 0, 0.1634], ["Te", "18f", 0.0018, 0.3428, 0.9178]], "relaxed_in": "r²SCAN", "starting_structure": "a calculated one from the Open Quantum Materials Database"}, "values": {"band_gap_eV": 0.0, "band_gap_with_spin_orbit_eV": 0.0}, "ground_state": {"method": "r²SCAN", "program": "dft", "energy_above_hull_meV_per_atom": 27, "band_gap_eV": 0.0, "band_gap_with_spin_orbit_eV": 0.0, "magnetic_order": "none"}, "notes_on_the_results": {"notes": ["When HSE06 is made self-consistent with spin–orbit coupling, there is still no gap."]}, "run_times": {"this_property": ["HSE06 single point with band energies (10 atoms, 4×4×4 k-mesh, bands at 4 k-points): 35 s on 16 vCPUs (AMD EPYC).", "HSE06 single point (10 atoms, 4×4×4 k-mesh): 17 s on 16 vCPUs (AMD EPYC).", "r²SCAN+SOC single point with band energies (10 atoms, 100 k-points, with a search for the band edges over many further k-points): 23 s on 16 vCPUs (AMD EPYC).", "HSE06+SOC single point with band energies (10 atoms, 4×4×4 k-mesh, bands at 2 k-points): 3.6 min on 32 vCPUs (AMD EPYC).", "Together these used 2.3 vCPU-hours."]}}